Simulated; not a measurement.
{"property": "binding of a point defect to a dislocation", "host": "Si", "host_structure": "diamond-cubic", "dislocation": "perfect screw dislocation", "burgers_vector": "1/2⟨110⟩, 3.85 Å long", "line": "⟨110⟩", "form": "glide set, reconstructed with a double period, which in r²SCAN lies 0.08 eV/Å above the lowest form found", "defect": "interstitial Si", "series": ["Interstitials at the perfect screw dislocation (glide set) in Si, by defect", "Interstitial Si at the dislocations of Si, by dislocation", "Interstitial Si at the perfect screw dislocation (glide set) in diamond-cubic elements, by host"], "definition": "The defect's energy in the perfect crystal less that at its best place found at the core, each over the same cell without it, so that a positive value means attraction. The defect is defined by the atoms added and removed, and may take any shape. The main value has the Fermi level at the middle of each method's own gap, and on each side the charge that HSE06 makes stable there, among those found. The cores' own bands keep their filling.", "cell": "A periodic cell of 576 atoms, 15.4 Å long along the line, has two straight dislocations of opposite sign. Each lies 19 Å from the nearest other, and the cell was strained to cancel its mean stress, except along the line. They were begun undissociated, and the cell is too small for widely split partials. One dislocation takes the defect.", "method": "Plane-wave PAW DFT in our DFT code, at 0 K, with no vibrations or spin–orbit coupling. Every run has a cutoff of 330 eV (the middle of its fade, and below the program's default for many elements) and Gaussian smearing of 0.01 eV. r²SCAN relaxed the structures, at its own lattice. The values in HSE06 and a dielectric-dependent r²SCAN hybrid (8.5% exact exchange, which is 1/ε∞ in r²SCAN) are single points on those. Each supercell's energy follows our DFT code's search for lower electronic states, magnetic ones included. The reference is a perfect supercell of 576 atoms with the same length along the line. Forces are under 0.02 eV/Å, at the k-point (¼, ¼, ¼). Charged cells have Kumagai and Oba's correction, with r²SCAN's static permittivity (a mean of 11.7), and the two cells are aligned by the potential at the atoms farthest from the cores. A charge counts only where our own test finds its carriers bound to the defect, and not spread through the cell or along a core. A carrier that only a hybrid's own relaxation would trap is missed.", "search": "At the core the learned potential PET-MAD made 96 relaxations, from unlike hollows and other places and from random leaps. At each charge of the main search another learned potential relaxed 76 starts. DFT relaxed 17 structures: the lowest of those, and at other charges its own lowest. The perfect crystal was searched likewise, with 15 in DFT.", "known_errors": "This kind of calculation missed its small check against measurements. In Si, r²SCAN binds neutral O 44% and neutral B 90% more strongly than measured, and neutral Au 53% more weakly, though measurements average over sites. A weaker check of sites, mostly against images of nitride alloys, passed with 9 of 10: in eight cases in GaN, AlN and diamond (four from one experiment) r²SCAN puts the solute on the observed side of the core, as its size alone would, and in GaN it picks the dislocation that gathers more Al, but not the one that gathers more Mg. Binding energies in other hosts, and the charge levels, are unchecked. In 15 repeats, a cell with 1.8 times the atoms changed r²SCAN's binding by 0.025 eV (3%) on average, and by up to 0.08 eV (20%) for a charged dopant in GaAs. In 5, a longer line changed it by 0.016 eV (1%) on average. In 29 random cases, two searches from different seeds, one twice as wide and neither with exchanges of atoms, gave main values within 0.05 eV in 25. For a vacancy and an interstitial in SiC they differed by 0.6 and 0.7 eV (19 and 66%). In 6 cases the energy at some charge differed by over 0.1 eV, so the other charges and the levels are less sure. On 67 bindings in 14 semiconductors, r²SCAN in VASP differed by 0.024 eV (2%) on average, and at most by 0.18 eV (43%), for Cu in InP. That leaves out five in which VASP ended in another spin state, and those in which it gave no value. In 58 tests of r²SCAN, PBEsol and RPBE on small cells, these settings gave forces within 0.5% of those at 600 eV with the default cores.", "doubts": ["Some of these results are doubtful; see the notes after them."], "charge": {"at_the_core": 0, "in_the_perfect_crystal": 2}, "binding_energy_eV": {"r²SCAN": 2.5, "HSE06": 2.48, "dielectric-dependent r²SCAN hybrid": 2.57}, "agreement": "All find attraction. They span 0.09 eV, or 4% of their mean size.", "by_charge": {"+2": {"r²SCAN at the core": "leaves holes in a band", "r²SCAN in the perfect crystal": "a central Si with 10 Si at 2.45–2.79 Å, 0.0 μB"}, "+1": {"r²SCAN at the core": "a central Si with 3 Si at 2.30–2.42 Å, 1.0 μB, and metastable, as freeing carriers to a band gains 0.22 eV", "r²SCAN in the perfect crystal": "a central Si with 7 Si at 2.40–2.79 Å, 1.0 μB"}, "0": {"r²SCAN at the core": "a central Si with 3 Si at 2.30–2.61 Å, 0.0 μB", "r²SCAN in the perfect crystal": "a central Si with 6 Si at 2.37–2.38 Å, 0.0 μB", "binding_eV": {"r²SCAN": 2.62, "HSE06": 2.78}}, "−1": {"r²SCAN at the core": "a central Si with 3 Si at 2.32–2.68 Å, 1.0 μB", "r²SCAN in the perfect crystal": "4 Si at 1.16–2.15 Å from the defect's middle, 1.0 μB", "binding_eV": {"r²SCAN": 2.9, "HSE06": 2.94}}, "−2": {"r²SCAN at the core": "a central Si with 4 Si at 2.33–2.67 Å, 0.0 μB, but not stable while the clean core is neutral, so the core itself may hold these carriers", "r²SCAN in the perfect crystal": "4 Si at 1.20–2.14 Å from the defect's middle, 0.0 μB, and metastable, as freeing carriers to a band gains 0.20 eV"}}, "charge_levels": {"about": "Transitions between the charges that count, in eV above the perfect crystal's valence edge, so with no shallow, hydrogen-like ones. HSE06 has only the charges that r²SCAN makes stable in or near its gap, at the core or in the crystal. The core's are given only within the window in which the clean core stays neutral, as judged by the clean array's bands and by opening a bond to trap two carriers.", "r²SCAN": {"crystal's_gap": 0.77, "in_the_perfect_crystal": {"+2/+1": 0.42, "+1/0": 0.47}, "window": [0.21, 0.57], "at_the_core": {"0/−1": 0.52}, "binding_eV_with_the_Fermi_level_at_the_window's_ends": [2.15, 2.67]}, "HSE06": {"crystal's_gap": 1.15, "in_the_perfect_crystal": {"+2/+1": 0.7, "+1/0": 0.76, "0/−1": 0.96}, "window": [0.22, 0.95], "at_the_core": {"0/−1": 0.8}, "binding_eV_with_the_Fermi_level_at_the_window's_ends": [1.77, 2.93]}}, "by_place": {"about": "r²SCAN's binding at each unlike place that it relaxed, with the charge 0 there and in the perfect crystal.", "columns": ["x from the core's middle (Å)", "y", "the clean site's volume (% over the crystal's)", "nearest atoms", "binding (eV)"], "rows": [[-0.4, -0.7, 3.8, "a central Si with 3 Si at 2.30–2.61 Å", 2.62], [1.8, 2.0, 1.5, "a central Si with 4 Si at 2.27–2.75 Å", 2.35], [0.6, -0.2, 2.9, "5 Si at 0.53–2.58 Å from the defect's middle", 2.3], [0.1, 0.4, 2.9, "3 Si at 0.76–2.56 Å from the defect's middle", 2.07]]}, "structures_in_r²SCAN": {"about": "Of the main states. Atoms are given in Å from the middle of the defect, with z along the line, and at the core y normal to {111}. The crystal's nearest neighbours are 2.36 Å apart. An interstitial's clean site is the six nearest atoms of the clean cell.", "clean_core": {"period_ang": 7.7, "in_7.70_ang_of_line": {"rings_of_3_4_5_or_7_atoms": {"5": 4, "7": 8}, "atoms_without_their_four_usual_neighbours": {}}, "shortest_and_longest_bonds_ang": {"Si–Si": [2.29, 2.52]}, "least_and_greatest_bond_angle_deg": [92, 126]}, "at_the_core": {"ang_from_the_core's_middle": 0.8, "clean_site's_Voronoi_volume_percent_over_the_crystal's": 3.8, "electron's_potential_energy_at_the_clean_site_over_the_far_atoms'_eV": -0.12, "nearest_atoms": "a central Si with 3 Si at 2.30–2.61 Å", "host_atoms_that_moved_over_0.3_bonds": 2, "moment_added_to_the_cell_muB": 0.0, "atoms": ["Si 0.00 0.00 -0.01", "Si -0.54 1.32 1.79", "Si -0.34 1.27 -1.91", "Si 1.00 -1.92 1.45", "Si -2.49 0.30 -1.63", "Si 1.16 0.19 2.81", "Si -1.17 -2.81 0.90", "Si -2.32 -2.03 -1.13", "Si 1.20 0.07 -3.06", "Si -2.58 0.31 2.23", "Si 1.04 -2.19 -2.48", "Si 2.12 -2.87 -0.42", "Si 3.14 0.99 -1.88", "Si -3.63 1.12 0.23", "Si -0.30 3.58 1.45", "Si 3.24 1.04 2.21", "Si -2.35 -2.02 2.71", "Si 4.18 0.21 0.12"]}, "in_the_perfect_crystal": {"nearest_atoms": "a central Si with 10 Si at 2.45–2.79 Å", "host_atoms_that_moved_over_0.3_bonds": 1, "moment_added_to_the_cell_muB": 0.0, "charge_correction_eV": 0.25, "atoms": ["Si 0.00 0.00 0.00", "Si 2.31 0.82 0.00", "Si -0.01 -2.46 0.00", "Si -1.16 0.82 2.00", "Si -1.16 0.82 -2.00", "Si 2.26 -1.60 0.00", "Si -1.14 -1.60 1.96", "Si 1.13 1.61 1.96", "Si -1.14 -1.60 -1.96", "Si 1.13 1.61 -1.96", "Si -2.28 1.61 0.00"]}}, "notes_on_the_results": {"doubts": ["This form of the core is metastable, and its atoms have moved, so part of the binding may be its own fall towards a lower form."]}, "run_times": ["r²SCAN relaxation of the host alone in the dipole's cell, with a search for lower electronic states, in our DFT code (576 atoms): 301 s on 32 vCPUs (AMD EPYC).", "a search of a defect's sites and shapes, with the learned potential PET-MAD, 2 runs (576 atoms): 265 to 361 s each on 16 vCPUs (AMD EPYC, Intel Xeon).", "r²SCAN relaxation of the defect in the dipole's cell, with a search for lower electronic states, in our DFT code, 17 runs (577 atoms): 26 to 131 s each on one H100.", "relaxations with a learned potential, and not DFT, 10 runs (577 atoms): 7 to 20 s each on one shared H100.", "HSE06 single point of the defect in the dipole's cell, with a search for lower electronic states, in our DFT code, 4 runs (577 atoms): 46 to 55 s each on one H100.", "HSE06 single point of the host alone in the dipole's cell, with a search for lower electronic states, in our DFT code (576 atoms): 44 s on one H200.", "r²SCAN relaxation of carriers that the clean core traps, in the dipole's cell, with a search for lower electronic states, in our DFT code, 2 runs (576 atoms): 362 to 719 s each on 32 vCPUs (AMD EPYC).", "dielectric-dependent r²SCAN hybrid single point of the defect in the dipole's cell, with a search for lower electronic states, in our DFT code (577 atoms): 60 s on one H100.", "dielectric-dependent r²SCAN hybrid single point of the host alone in the dipole's cell, with a search for lower electronic states, in our DFT code (576 atoms): 59 s on one H200.", "r²SCAN relaxation of the host alone in the perfect supercell, with a search for lower electronic states, in our DFT code (576 atoms): 321 s on 32 vCPUs (AMD EPYC).", "r²SCAN relaxation of the defect in the perfect supercell, with a search for lower electronic states, in our DFT code, 15 runs (577 atoms): 322 to 1,169 s each on 32 vCPUs (AMD EPYC).", "HSE06 single point of the defect in the perfect supercell, with a search for lower electronic states, in our DFT code, 3 runs (577 atoms): 41 to 51 s each on one H200.", "HSE06 single point of the host alone in the perfect supercell, with a search for lower electronic states, in our DFT code (576 atoms): 47 s on one H100.", "HSE06 single point of the defect in the perfect supercell, with a search for lower electronic states, in our DFT code, 2 runs (577 atoms): 54 to 70 s each on one H100.", "dielectric-dependent r²SCAN hybrid single point of the defect in the perfect supercell, with a search for lower electronic states, in our DFT code (577 atoms): 63 s on one H100.", "dielectric-dependent r²SCAN hybrid single point of the host alone in the perfect supercell, with a search for lower electronic states, in our DFT code (576 atoms): 56 s on one H200."]}